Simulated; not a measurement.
{"formula": "In2TaNb2S6", "space_group": "R32", "property": "optical response and colour of a metal", "method": {"name": "r²SCAN+rVV10", "program": "dft", "known_error": "In our tests on 21 metals, its reflectance near 633 nm missed the measured one by 4 percentage points in the median, but by 19 to 28 in copper, TiN and AuAl₂, and in an earlier test by 38 in VN."}, "notes": ["The spectrum is that of independent particles, without local fields or spin–orbit coupling. The free electrons' damping isn't calculated, but taken as 0.1 eV. The transitions between bands are smeared by 0.1 eV, and their lifetimes, which would smooth peaks and dips, are left out.", "A reflectance is a flat surface's at normal incidence, and the colour is that of its mirror reflection in daylight. They and ε are means over polarisations. The film is free-standing and has that mean ε, and the sunlight is AM1.5G. The sphere is far smaller than the wavelength, and a value for a range is a mean over photon energy. The dip is the lowest clear local minimum from 390 to 750 nm, and its place is only rough.", "Local fields would change ε most for light polarised perpendicular to its layers.", "The lowest plasmon is taken as the first energy at which ε₁ rises through zero with an ε₂ under 2, or under 5 if that zero is sharp. The strongest peak of energy loss can lie far higher. Over 8 eV ε₁ often grazes zero, so the plasmon can be many eV wide, and another zero could have counted. Its energy hasn't been tested against measurement."], "structure": {"cell": {"a": 5.795, "c": 24.474}, "sites": [["In", "6c", 0, 0, 0.1493], ["Ta", "3a", 0, 0, 0], ["Nb", "6c", 0, 0, 0.3331], ["S", "18f", 0.0011, 0.3336, 0.0635]], "relaxed_in": "r²SCAN+rVV10", "starting_structure": "a calculated one, made by putting other elements into a structure from the Materials Project or the Crystallography Open Database and relaxing it with the learned potential PET-OMat"}, "values": {"unscreened_plasma_energy_of_free_electrons_eV": 2.15, "least_unscreened_plasma_energy_over_polarisations_eV": 0.61, "polarisation_of_plasmon_and_onset": "across c", "lowest_plasmon_eV": 19.66, "interband_onset_eV": null, "reflectance_percent": {"450 nm": 41, "550 nm": 34, "633 nm": 36, "650 nm": 38}, "permittivity_at_633_nm": {"ε1": 8.2, "ε2": 9.7}, "dip_in_reflectance": {"wavelength_nm": 600, "reflectance_percent": 31}, "interband_ε2": {"0.5 eV": 2.3, "0.75 eV": 3.7, "1 eV": 5.0, "1.25 eV": 2.1, "1.5 eV": 4.9, "2 eV": 8.3, "3 eV": 13, "5 eV": 13}, "colour_CIELAB": {"L*": 66, "a*": 0, "b*": -8, "C*": 8}, "sunlight_absorbed_by_an_opaque_piece_percent": 64, "daylight_through_a_10_nm_film_percent": 44, "width_of_hyperbolic_range_eV": 0.27, "absorption_of_a_small_sphere_in_water_um2_per_um3": {"400 to 700 nm": 8.8, "700 to 1350 nm": 2.4}, "mean_interband_ε2_from_800_to_2500_nm": 3.5}, "ground_state": {"method": "r²SCAN+rVV10", "program": "dft", "energy_above_hull_meV_per_atom": 16, "magnetic_order": "none"}, "notes_on_the_results": {"notes": ["The free electrons' plasma energy is 2.15 eV (2.6 across c and 0.6 along c). The plasmon is given for light polarised across c, where the crystal conducts best. That polarisation's ε₁ first rises through zero at 0.70 eV, but with an ε₂ of 5.4 that is too damped to count as a plasmon. The lowest zero that is sharp, or has little loss, is the plasmon at 19.66 eV.", "Up to 8 eV, the mean ε₂ of the transitions between bands has local peaks of 5.1 at 0.9 eV, 12 at 1.8 eV, 13 at 2.7 eV and 13 at 5.0 eV. For light polarised across c, the ε₂ of the transitions between bands is already over 1 at 0.3 eV, the lowest energy that is looked at, so no onset is given. But it falls under 1 higher up. Counting only energies below 5 eV, it stays there longest from 0.92 eV, and that stretch ends at 1.24 eV. A clear window, in which it stays under 1 just above the plasmon, is looked for only where the plasmon lies under 5 eV.", "At 633 nm, depending on the polarisation, it reflects 38% across c and 32% along c, a contrast of 5 points by the unrounded values.", "Between 0.5 and 5 eV, a small sphere of it in water absorbs with its most prominent peak at 0.61 eV, where its cross-section for each volume is 8.3 μm² per μm³ and ε is −3.4 + 5.4i for the polarisation that absorbs most. By 5 eV that cross-section has risen further, to 33. The sphere's plasmon needs ε₁ near −3.5 and a small ε₂.", "From 0.3 eV, the lowest energy that is looked at, to 0.57 eV the crystal is hyperbolic: ε₁ is negative for one polarisation and positive for another, and in both larger in size than ε₂. The loss matters least at 0.40 eV, where ε is −28 + 11i across c and 15 + 3.9i along c. Its upper end is set by the negative ε₁, and just beyond it ε is −5.2 + 5.5i across c."]}, "run_times": {"this_property": ["r²SCAN+rVV10 single point with independent-particle optics (11 atoms, 256 k-points, 134 bands, k·p interpolation between the k-points): 88 s on 4 vCPUs (AMD EPYC)."]}}